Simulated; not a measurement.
{"formula": "Al2Si2O5(OH)4", "space_group": "Cc", "property": "relaxed structure and formation energy", "method": {"name": "r²SCAN+rVV10", "program": "dft", "known_error": "On layered crystals in our tests, it missed measured formation enthalpies by 0.08 eV per atom and volumes by 1.9% on average. Its competing phases and elements may have used any of our builds. Put on one zero, their energies agreed within 0.13 meV per atom in nine of ten, but about one magnetic run in fifty ended in another state."}, "notes": ["The hull is built from a list of measured and predicted phases of these elements, in the same method. Most of those were relaxed by a learned potential and then loosely by DFT, which in a few left the potential's cell as it was.", "The formation energy leaves out zero-point energy, which matters with so much hydrogen.", "A label such as Al1 counts that element's sites, in the structure's order.", "The gap in r²SCAN+rVV10 is typically 20 to 30% too narrow, by our tests."], "structure": {"cell": {"a": 5.115, "b": 8.864, "c": 14.312, "beta": 94.86}, "sites": [["Al", "4a", 0, 0.089, 0], ["Al", "4a", 0.0064, 0.2464, 0.4992], ["H", "4a", 0.1407, 0.2398, 0.8669], ["H", "4a", 0.1181, 0.078, 0.3676], ["H", "4a", 0.0774, 0.4849, 0.4144], ["H", "4a", 0.4278, 0.1729, 0.5793], ["Si", "4a", 0.39, 0.1038, 0.1908], ["Si", "4a", 0.4023, 0.4322, 0.1914], ["O", "4a", 0.1141, 0.0783, 0.435], ["O", "4a", 0.1243, 0.4891, 0.2231], ["O", "4a", 0.1314, 0.0425, 0.238], ["O", "4a", 0.1722, 0.3942, 0.4323], ["O", "4a", 0.1749, 0.2342, 0.9341], ["O", "4a", 0.3326, 0.2668, 0.5742], ["O", "4a", 0.333, 0.1153, 0.0787], ["O", "4a", 0.4067, 0.4236, 0.0792], ["O", "4a", 0.4595, 0.2668, 0.238]], "relaxed_in": "r²SCAN+rVV10", "before_relaxation": {"source": "a measured one from the Crystallography Open Database", "space_group": "Cc", "cell": {"a": 5.161, "b": 8.96, "c": 14.459, "beta": 96.77}, "sites": [["Al", "4a", 0, 0.0824, 0], ["Al", "4a", 0.0058, 0.2523, 0.4993], ["H", "4a", 0.1114, 0.24, 0.8766], ["H", "4a", 0.1484, 0.088, 0.3806], ["H", "4a", 0.1684, 0.49, 0.4176], ["H", "4a", 0.3484, 0.173, 0.5706], ["Si", "4a", 0.4096, 0.099, 0.1902], ["Si", "4a", 0.4219, 0.4278, 0.1911], ["O", "4a", 0.095, 0.0837, 0.4363], ["O", "4a", 0.1548, 0.4942, 0.2235], ["O", "4a", 0.1636, 0.0286, 0.237], ["O", "4a", 0.1659, 0.3932, 0.4338], ["O", "4a", 0.1752, 0.222, 0.936], ["O", "4a", 0.3334, 0.2747, 0.5738], ["O", "4a", 0.3395, 0.1092, 0.0798], ["O", "4a", 0.4159, 0.4193, 0.0783], ["O", "4a", 0.4622, 0.262, 0.2362]]}}, "values": {"formation_energy_eV_per_atom": -2.463, "energy_above_hull_meV_per_atom": 9, "cohesive_energy_eV_per_atom": 5.53, "band_gap_eV": 5.84, "gap_is_direct": false, "least_direct_gap_eV": 5.94, "density_g_per_cm3": 2.65, "volume_Å3_per_atom": 9.51, "magnetic_order": "none", "dimensions_of_bonding": 2, "is_polar": true, "nearest_neighbours_Å": {"H–O": 0.96, "Si–O": 1.61, "Al–O": 1.86}, "neighbours": {"Al1 and Al2": "6 O at 1.86 to 1.98 Å [AlO₆ octahedron, angles 77 to 98°]", "H1 and H2": "1 O at 0.96 to 0.97 Å, facing 1 O at 1.89 to 1.99 Å (O–H···O 162 to 171°)", "H3 and H4": "1 O at 0.96 Å, facing 1 O at 2.55 to 2.59 Å (O–H···O 134 to 139°)", "Si1 and Si2": "4 O at 1.61 to 1.63 Å [SiO₄ tetrahedron, angles 106 to 113°]", "O1, O4, O5 and O6": "1 H at 0.96 to 0.97 Å and 2 Al at 1.86 to 1.92 Å (Al–O–Al 99 to 106°)", "O2, O3 and O9": "2 Si at 1.61 to 1.63 Å (127 to 140° apart)", "O7 and O8": "1 Si at 1.61 Å and 2 Al at 1.94 to 1.98 Å"}, "shortest_distances_of_other_pairs_Å": {"Si–Si": 2.91, "Al–Al": 2.92, "Al–Si": 3.15}, "lowest_mixture_of_other_formulas": [{"formula": "Al(OH)3", "space_group": "P2_12_12_1", "share_of_atoms": 0.412, "formation_energy_eV_per_atom": -1.926, "structure_is_from": "the Materials Project"}, {"formula": "SiO2", "space_group": "P3_221", "share_of_atoms": 0.353, "formation_energy_eV_per_atom": -3.055, "structure_is_from": "the Materials Project"}, {"formula": "AlO(OH)", "space_group": "Pnma", "share_of_atoms": 0.235, "formation_energy_eV_per_atom": -2.55, "structure_is_from": "the Materials Project"}], "energy_above_that_mixture_meV_per_atom": 9}, "measured": ["Measured at an unlisted temperature: a = 5.161 Å, b = 8.960 Å, c = 14.459 Å and β = 96.77° (Dera et al., American Mineralogist 88, 1428, 2003; COD 9003081). The relaxed volume is 2.6% smaller. In the measured cell, the relaxed fractional coordinates put every atom but H within 0.19 Å of its measured place, and every H within 0.46 Å. A measured place of H is often rough, above all where it was found with X-rays, which hardly see H and put it too near the atom that it is bonded to.", "Measured: density 2.6 g/cm³ (nacrite, specific gravity).", "Measured: density 2.6 g/cm³ (dickite, 298 K, X-ray).", "Measured: density 2.62 g/cm³ (dickite, single crystal).", "Measured: formation enthalpy -4107 kJ/mol (powder, 298 K, drop-solution calorimetry in lead borate).", "Measured: formation enthalpy -983.5 kcal/mol (dickite, 298 K).", "Measured: formation enthalpy -4104 kJ/mol (powder, 298 K, drop-solution calorimetry in lead borate).", "Measured: volume 9.63 Å³/atom (diffraction).", "Measured: volume 9.67 Å³/atom (diffraction)."], "notes_on_the_results": {"notes": ["DFT reaches this structure both by itself and after a learned potential has taken the relaxation's first steps. No distortion of lower symmetry was looked for, except any that an order of spins or orbitals brings, so the crystal may be unstable against one.", "Through its 6 O, each Al shares edges with 3 Al, and corners with 2 Si. Through its 4 O, each Si shares corners with 2 Al and 3 Si (Si–O–Si 127 to 140°).", "The strongest bonds, judged by their lengths, form layers, and the shortest contact between those is H–O at 1.89 Å. Between atoms other than H it is O–O at 2.85 Å.", "The formation energy is relative to fcc Al, H₂ molecules, diamond Si and O₂ molecules.", "The Al(OH)₃ in the mixture lies 12 meV per atom below a measured form, which is in space group P2_1/c (COD 1200016).", "Another structure of this formula, one from the Materials Project in space group P1, lies 1 meV per atom above the crystal, which counts as a tie, and has nearly the same volume.", "No moments survive from a start with parallel spins.", "The band gap is indirect, from the zone-boundary point k = (0, 1, 0) to Γ. The least direct gap lies at Γ. Here k is in the reciprocal axes of the conventional cell."]}, "run_times": {"relaxation_and_ground_state": ["The learned potential PET-MAD, first guess at the structure, which DFT may not use (34 atoms): 28 s on 4 vCPUs (AMD EPYC).", "r²SCAN+rVV10 single point, 2 runs (34 atoms, 30 k-points, spin-polarised): 11 to 13 s each on 16 vCPUs (AMD EPYC).", "r²SCAN+rVV10 relaxation, 4 runs (34 atoms): from 12 s (120 k-points, 2 steps) to 25 s (30 k-points, 10 steps) on 16 vCPUs (AMD EPYC), summing to 67 s.", "r²SCAN+rVV10 single point with band energies, 2 runs (34 atoms, 30 k-points): 12 s (bands at 27 k-points) and 26 s (bands at 78 k-points) on 16 vCPUs (AMD EPYC).", "Together these used 36 vCPU-minutes."]}}